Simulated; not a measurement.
{"formula": "BaGeF4", "space_group": "P4/nmm", "property": "band gap under pressure", "method": {"name": "r²SCAN+rVV10, from cells of slightly less and more volume with the shape and atoms relaxed, at 0 K", "program": "dft", "known_error": "In our tests of r²SCAN on nine mostly stiff crystals without moments, the gap's dE/d ln V was on average 1.0 eV from the measured one and its dE/dP 7 meV per GPa, though a soft crystal's error per GPa can be many times that."}, "notes": ["Its molecules, chains or layers are only weakly bound to one another, so the modulus, and any slope per GPa, is rough.", "The remaining notes are on the crystal's structure and ground state.", "The gap of a halide in r²SCAN+rVV10 is typically 25 to 35% too narrow, by our tests."], "caution": "Some of these results are doubtful; see the notes after them.", "structure": {"origin_choice": 2, "cell": {"a": 4.237, "c": 10.295}, "sites": [["Ba", "2c", 0.25, 0.25, 0.1487], ["Ge", "2c", 0.25, 0.25, 0.6168], ["F", "2a", 0.75, 0.25, 0], ["F", "2c", 0.25, 0.25, 0.7985], ["F", "4f", 0.75, 0.25, 0.3363]], "relaxed_in": "r²SCAN+rVV10", "starting_structure": "a calculated one from the Open Quantum Materials Database"}, "values": {"gap_slope_with_pressure_meV_per_GPa": -58.3, "gap_slope_with_log_volume_eV": 2.19, "least_direct_gap_slope_with_log_volume_eV": 2.19, "hydrostatic_bulk_modulus_GPa": 37.5}, "ground_state": {"method": "r²SCAN+rVV10", "program": "dft", "energy_above_hull_meV_per_atom": 81, "band_gap_eV": 4.41, "magnetic_order": "none"}, "notes_on_the_results": {"notes": ["With 2% less and more volume (steps of 0.02 in ln V), and the shape and atoms relaxed, the pressure changes by +0.84 and −0.66 GPa, which is a bulk modulus of 37.5 GPa. Each 1% of volume changes a by 0.14% and c by 0.73%.", "The r²SCAN+rVV10 gap changes by −42 meV when squeezed and by +45 meV when stretched, so dE/d ln V is 2.19 eV and dE/dP is −58.3 meV per GPa.", "The gap stays direct, so the least direct gap has nearly the same slope.", "A small strain leads to a lower energy, so the structure may be unstable, and these results are for it with its symmetry kept."]}, "run_times": {"this_property": ["r²SCAN+rVV10 relaxation in a fixed cell, 7 runs (12 atoms, 196 k-points): from 5 s (2 steps) to 35 s (5 steps) on 16 vCPUs, summing to 76 s.", "r²SCAN+rVV10 single point with band energies, 3 runs (12 atoms, 64 k-points, bands at 30 k-points): 21 to 26 s each on 4 vCPUs (Intel Xeon), summing to 72 s.", "Together these used 25 vCPU-minutes."]}}